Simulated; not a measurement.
{"formula": "Cs2TcClF5", "space_group": "I4mm", "property": "relaxed structure and formation energy", "method": {"name": "r²SCAN", "program": "dft", "known_error": "On oxides and halides in our tests, it missed measured formation enthalpies by 0.07 eV per atom and volumes by 1% on average. Its competing phases and elements may have used any of our builds. Put on one zero, their energies agreed within 0.13 meV per atom in nine of ten, but about one magnetic run in fifty ended in another state."}, "notes": ["A learned potential took the relaxation's first steps, and DFT finished it. No distortion of lower symmetry was looked for, except any that an order of spins or orbitals brings, so the crystal may be unstable against one.", "The hull is built from a list of measured and predicted phases of these elements, in the same method. Most of those were relaxed by a learned potential and then loosely by DFT, which in a few left the potential's cell as it was.", "In our tests the cohesive energies of 22 transition metals missed by 0.4 eV per atom on average, and a compound carries its elements' errors in proportion.", "The density takes Tc's mass number as 98.", "A label such as F1 counts that element's sites, in the structure's order.", "The formation energy is relative to bcc Cs, hcp Tc, Cl₂ molecules and F₂ molecules.", "Our list of phases has no other structure of this formula, so none was compared.", "Technetium has no stable isotope, so this crystal is radioactive.", "Its gap is called direct or indirect in the zone of the magnetic cell, which is twice as large as the crystal's primitive cell and folds its bands.", "r²SCAN can choose the wrong magnetic order, or give one to a crystal that really has none."], "caution": "Some of these results are doubtful; see the notes after them.", "values": {"formation_energy_eV_per_atom": -2.666, "energy_above_hull_meV_per_atom": 27, "cohesive_energy_eV_per_atom": 4.15, "band_gap_eV": 2.71, "gap_is_direct": true, "least_direct_gap_eV": 2.71, "density_g_per_cm3": 4.06, "volume_Å3_per_atom": 22.48, "magnetic_order": "antiferromagnetic", "kind_of_order_is_decided_in_this_method": true, "net_moment_μB_per_formula_unit": 0.0, "dimensions_of_bonding": 3, "is_polar": true, "nearest_neighbours_Å": {"Tc–F": 1.93, "Tc–Cl": 2.36, "Cs–F": 3.26}, "neighbours": {"Cs": "10 F (4 at 3.26, 4 at 3.29 and 2 at 3.44 Å) and 2 Cl at 3.44 Å [distorted CsF₁₀Cl₂ cuboctahedron]", "Tc": "5 F (1 at 1.93 and 4 at 1.95 Å) and 1 Cl at 2.36 Å [TcF₅Cl octahedron]", "Cl": "1 Tc at 2.36 Å and 4 Cs at 3.44 Å", "F1": "1 Tc at 1.93 Å and 4 Cs at 3.44 Å", "F2": "1 Tc at 1.95 Å and 4 Cs (2 at 3.26 and 2 at 3.29 Å)"}, "lowest_mixture_of_other_formulas": [{"formula": "Cs2TcF6", "space_group": "P-3m1", "share_of_atoms": 0.833, "formation_energy_eV_per_atom": -2.886, "structure_is_from": "the Materials Project"}, {"formula": "Cs2TcCl6", "space_group": "Fm-3m", "share_of_atoms": 0.167, "formation_energy_eV_per_atom": -1.726, "structure_is_from": "the Materials Project"}], "energy_above_that_mixture_meV_per_atom": 27}, "structure": {"cell": {"a": 6.862, "c": 8.594}, "sites": [["Cs", "4b", 0, 0.5, 0], ["Tc", "2a", 0, 0, 0.2448], ["Cl", "2a", 0, 0, 0.9697], ["F", "2a", 0, 0, 0.4697], ["F", "8c", 0.2005, 0.2005, 0.2476]], "relaxed_in": "r²SCAN", "before_relaxation": {"source": "a calculated one from the Alexandria database", "space_group": "I4mm", "cell": {"a": 6.944, "c": 8.903}, "sites": [["Cs", "4b", 0, 0.5, 0], ["Tc", "2a", 0, 0, 0.2438], ["Cl", "2a", 0, 0, 0.9772], ["F", "2a", 0, 0, 0.465], ["F", "8c", 0.2008, 0.2008, 0.2463]]}}, "notes_on_the_results": {"notes": ["The lowest orders that were compared lie within 1 meV per magnetic atom of each other, so in this method the crystal would order only below about 10 K, if at all, unless other pairs of spins couple more strongly.", "Without a U, the gap in r²SCAN of a compound with moments on an open d shell can be several times too narrow."]}, "run_times": {"relaxation_and_ground_state": ["The learned potential PET-MAD, first guess at the structure, which DFT may not use (9 atoms): 8 s on 4 vCPUs (AMD EPYC).", "r²SCAN single point, 8 runs: from 6 s (9 atoms, 3×3×3 k-mesh, spin-polarised, light settings) to 29 s (9 atoms, 192 k-points, spin-polarised) on 4 vCPUs (Intel Xeon), summing to 2.1 min.", "r²SCAN single point (18 atoms, 96 k-points, spin-polarised): 11 s on 16 vCPUs (Intel Xeon).", "r²SCAN relaxation (9 atoms, 75 k-points, spin-polarised, 6 steps): 28 s on 4 vCPUs (Intel Xeon).", "r²SCAN single point with band energies, 2 runs (18 atoms, 96 k-points, spin-polarised): 28 s (bands at 19 k-points) and 32 s (bands at 43 k-points) on 16 vCPUs (Intel Xeon).", "Together these used 30 vCPU-minutes."]}}